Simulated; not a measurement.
{"formula": "Ag2Cr2O7", "space_group": "C2/m", "property": "band gap under pressure", "method": {"name": "r²SCAN, from cells of slightly less and more volume with the shape and atoms relaxed, at 0 K", "program": "dft", "known_error": "In our tests of r²SCAN on nine mostly stiff crystals without moments, the gap's dE/d ln V was on average 1.0 eV from the measured one and its dE/dP 7 meV per GPa, though a soft crystal's error per GPa can be many times that."}, "notes": ["The remaining notes are on the crystal's structure and ground state.", "The gap in r²SCAN is typically 20 to 30% too narrow, by our tests."], "caution": "Some of these results are doubtful; see the notes after them.", "values": {"gap_slope_with_pressure_meV_per_GPa": -51.4, "gap_slope_with_log_volume_eV": 2.61, "least_direct_gap_slope_with_log_volume_eV": null, "hydrostatic_bulk_modulus_GPa": 50.7}, "structure": {"cell": {"a": 7.335, "b": 9.064, "c": 4.885, "beta": 103.07}, "sites": [["Ag", "4g", 0, 0.3042, 0], ["Cr", "4i", 0.2157, 0, 0.4097], ["O", "2c", 0, 0, 0.5], ["O", "4i", 0.3776, 0, 0.6987], ["O", "8j", 0.23, 0.147, 0.2245]], "relaxed_in": "r²SCAN", "starting_structure": "a calculated one from the Alexandria database"}, "ground_state": {"method": "r²SCAN", "program": "dft", "energy_above_hull_meV_per_atom": 0, "band_gap_eV": 1.12, "magnetic_order": "none"}, "notes_on_the_results": {"notes": ["With 2% less and more volume (steps of 0.02 in ln V), and the shape and atoms relaxed, the pressure changes by +1.07 and −0.96 GPa, which is a bulk modulus of 50.7 GPa. Each 1% of volume changes a by 0.27%, b by 0.57% and c by 0.28%, and the angles too.", "The r²SCAN gap changes by −50 meV when squeezed and by +55 meV when stretched, so dE/d ln V is 2.61 eV and dE/dP is −51.4 meV per GPa.", "The least direct gap changes by −62 meV when squeezed and by +43 meV when stretched. Those make no single slope. The squeezed side alone gives a dE/d ln V of 3.09 eV and the stretched side 2.14, and neither counts as a result."]}, "run_times": {"this_property": ["r²SCAN relaxation in a fixed cell, 9 runs (11 atoms, 256 k-points): from 9 s (2 steps) to 27 s (5 steps) on 16 vCPUs, summing to 2.2 min.", "r²SCAN single point with band energies, 3 runs (11 atoms, 60 k-points): from 22 s (bands at 73 k-points) to 25 s (bands at 69 k-points) on 4 vCPUs (Intel Xeon), summing to 71 s.", "Together these used 40 vCPU-minutes."]}}